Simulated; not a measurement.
{"material": "amorphous Si₅₂B₄₈ oxide", "family": "silicate glasses and oxynitrides", "design": {"base": "Si", "second": "B", "second_percent": 48, "third": null, "third_percent": 0, "fourth": null, "fourth_percent": 0, "nitrogen": 0}, "nominal_atomic_percent": {"B": 17.39, "O": 63.77, "Si": 18.84}, "method": "One cell of this glass, which learned potentials quenched from the melt and DFT then relaxed. One cell's values scatter about the glass's. Springs kept the hot anions from pairing. So fast a quench leaves more disorder than a real glass has, and the composition may really crystallise or unmix. VASP then calculated the cells in r²SCAN+rVV10 at one k-point, without spin. A cell counts as relaxed if no force is over 0.15 eV/Å. A learned potential proposes how the ions follow a strain or a field, and directions in which it slides are pinned. That can leave one cell's modulus a fifth too high. The moduli are Voigt's averages, an upper bound. Neighbours are counted within 1.32 times the cation's usual distance to its three nearest anions, and their means are over the cations. The mean bond length averages each kind of bond's median. The formation energy is from the elements' crystals and molecules, whose runs had their own cutoff and k-meshes, with no correction. The electrons' responses are plain r²SCAN's. The spectrum is of independent electrons on a finer mesh, with the empty bands raised by HSE06's shift. Tauc's line is fitted where α is 30,000 to 200,000 per cm, and no gap is given where it ends well below the cells' lowest transitions. The index is at 633 nm, from ε∞ in a finite field, with that spectrum's dispersion.", "check_against_measurements": {"summary": "Against measurements on dense films and bulk glasses of oxides and oxynitrides, this method's mean error, and its root-mean-square error in a change, were: density 1% low and 5% (45 cases); Young's modulus 18% low and 21% (29 cases); index 1% high and 3% (34 cases); dielectric constant κ 3% low and 37% (76 cases); Tauc gap 13% low and 23% (31 cases, and 1 with no value). Over amorphous materials of all sorts, they were 1% high and 2% for 50 bond lengths, and 1% high and 13% for 53 coordination numbers. No formation energy or thermal conductivity was compared.", "properties": {"density": {"bar": "met", "least_change_taken_as_resolved": "12%"}, "Young's modulus": {"bar": "missed, with an error in a change of 21% (23% among films), against a bar of 11% and 64% for predicting no change", "least_change_taken_as_resolved": "26%"}, "refractive index": {"bar": "missed, with an error in a change of 4.1% among films, against a bar of 3.5% and 19% for predicting no change", "least_change_taken_as_resolved": "7%"}, "dielectric constant κ": {"bar": "missed, with an error in a change of 37% (45% among films), against a bar of 15% and 90% for predicting no change", "least_change_taken_as_resolved": "57%"}, "Tauc gap": {"bar": "missed, with an error in a change of 23%, against a bar of 9% and 39% for predicting no change", "least_change_taken_as_resolved": "26%"}, "mean bond length": {"bar": "missed, with an error in a change of 2.7% among films, against a bar of 2% and 22% for predicting no change", "least_change_taken_as_resolved": "4%"}, "mean coordination number": {"bar": "missed, with an error in a change of 13% (15% among films), against a bar of 10% and 69% for predicting no change", "least_change_taken_as_resolved": "17%"}}}, "atoms_in_the_cell": {"B": 18, "O": 65, "Si": 19}, "density_g_per_cm3": 2.031, "youngs_modulus_gpa": 35.427, "mean_coordination": 3.514, "mean_bond_length_angstrom": 1.513, "formation_energy_ev_per_atom": -2.783, "static_dielectric_constant": 3.486, "refractive_index": 1.455, "tauc_gap_ev": 8.522, "bulk_modulus_gpa": 24.79, "shear_modulus_gpa": 14.038, "electronic_dielectric_constant": 2.097, "hse06_gap_between_levels_at_gamma_ev": 7.437, "failures": [], "structure_from_the_learned_potential": {"cubic_cell_side_angstrom": 11.291, "positions_angstrom": {"B": [[8.374, 10.917, 6.542], [8.605, 4.386, 0.887], [5.149, 9.165, 3.792], [0.522, 2.961, 11.051], [11.09, 4.249, 8.962], [5.02, 5.957, 0.054], [0.106, 9.807, 1.46], [0.161, 2.044, 2.041], [3.226, 5.72, 4.131], [5.538, 9.625, 10.824], [10.804, 1.82, 4.277], [3.982, 0.061, 3.974], [8.77, 10.695, 10.879], [0.945, 7.623, 9.479], [3.549, 4.213, 2.256], [7.562, 3.472, 3.045], [8.555, 1.998, 7.036], [10.655, 5.378, 2.044]], "O": [[5.892, 10.929, 10.556], [8.27, 4.302, 10.861], [10.42, 1.949, 2.949], [5.646, 1.07, 1.422], [2.669, 10.987, 4.031], [4.308, 1.343, 3.693], [4.315, 8.626, 2.861], [8.134, 0.947, 6.247], [6.609, 4.294, 8.816], [11.204, 2.836, 0.98], [10.793, 4.761, 3.261], [6.21, 8.457, 4.265], [6.433, 2.788, 3.377], [9.552, 5.286, 1.262], [9.05, 0.523, 10.172], [6.557, 2.299, 10.55], [9.535, 1.806, 7.995], [0.481, 10.346, 0.259], [2.908, 3.999, 6.66], [0.64, 10.21, 2.647], [5.127, 6.762, 1.167], [9.081, 10.578, 7.66], [7.939, 3.189, 6.861], [4.49, 9.311, 0.356], [4.055, 6.118, 7.822], [1.352, 1.409, 2.302], [9.59, 7.302, 7.431], [8.518, 7.501, 5.026], [10.068, 5.107, 8.674], [8.418, 9.411, 3.238], [4.119, 1.627, 10.544], [1.774, 6.585, 9.189], [2.909, 4.297, 9.271], [5.504, 4.323, 6.452], [3.738, 6.103, 5.317], [8.315, 4.028, 4.031], [0.386, 6.162, 1.568], [8.584, 10.69, 0.946], [0.637, 3.79, 7.983], [7.968, 8.097, 0.927], [10.912, 7.412, 9.713], [11.256, 11.127, 9.029], [7.858, 9.964, 5.733], [11.241, 3.906, 10.272], [8.347, 6.953, 9.759], [2.588, 7.596, 1.197], [2.408, 11.125, 9.92], [4.123, 6.39, 10.412], [10.393, 8.885, 1.521], [2.707, 4.92, 1.433], [4.964, 10.442, 4.24], [7.577, 5.79, 6.833], [9.894, 5.36, 5.631], [0.322, 0.769, 4.622], [1.432, 8.879, 9.52], [2.246, 6.441, 3.521], [7.863, 3.596, 1.725], [8.754, 9.508, 10.182], [2.589, 1.93, 8.337], [4.243, 3.157, 1.793], [1.545, 2.152, 10.733], [5.748, 4.821, 11.223], [6.283, 8.597, 10.281], [3.734, 4.574, 3.565], [10.452, 2.837, 5.108]], "Si": [[4.099, 5.115, 6.543], [1.005, 10.349, 10.012], [8.896, 6.487, 6.217], [7.832, 8.229, 10.59], [9.723, 6.666, 8.922], [2.689, 1.409, 9.875], [6.779, 3.897, 10.361], [3.23, 5.882, 9.188], [2.228, 3.475, 8.028], [7.745, 8.844, 4.596], [9.852, 4.242, 4.484], [6.921, 4.377, 7.238], [9.754, 0.346, 8.703], [5.551, 1.153, 11.095], [1.942, 6.291, 1.928], [8.826, 9.243, 1.705], [5.199, 2.105, 2.588], [1.276, 0.188, 3.408], [4.149, 8.071, 1.359]]}}, "structure_relaxed_by_dft": {"cubic_cell_side_angstrom": 11.306, "positions_angstrom": {"B": [[8.377, 10.959, 6.552], [8.653, 4.37, 0.86], [5.141, 9.18, 3.813], [0.53, 2.979, 11.077], [11.097, 4.23, 8.953], [5.061, 5.955, 0.048], [0.065, 9.816, 1.493], [0.147, 2.076, 2.056], [3.228, 5.697, 4.111], [5.58, 9.636, 10.814], [10.809, 1.85, 4.297], [3.978, 0.079, 3.961], [8.777, 10.697, 10.932], [0.953, 7.619, 9.504], [3.549, 4.207, 2.214], [7.585, 3.485, 3.028], [8.596, 2.026, 7.037], [10.68, 5.39, 2.024]], "O": [[5.93, 10.944, 10.553], [8.31, 4.271, 10.848], [10.419, 1.986, 2.966], [5.665, 1.069, 1.406], [2.662, 11.031, 4.03], [4.309, 1.358, 3.657], [4.353, 8.639, 2.843], [8.212, 0.98, 6.218], [6.612, 4.296, 8.821], [11.218, 2.874, 0.992], [10.801, 4.789, 3.253], [6.17, 8.465, 4.356], [6.435, 2.822, 3.34], [9.587, 5.293, 1.225], [9.018, 0.521, 10.219], [6.562, 2.299, 10.542], [9.536, 1.825, 8.039], [0.406, 10.336, 0.273], [2.945, 3.956, 6.679], [0.624, 10.243, 2.661], [5.137, 6.769, 1.161], [9.022, 10.62, 7.713], [7.975, 3.215, 6.866], [4.532, 9.317, 0.334], [4.074, 6.094, 7.815], [1.334, 1.431, 2.324], [9.629, 7.31, 7.467], [8.504, 7.537, 5.077], [10.066, 5.08, 8.657], [8.342, 9.399, 3.253], [4.129, 1.594, 10.549], [1.83, 6.626, 9.205], [2.908, 4.301, 9.282], [5.54, 4.329, 6.439], [3.731, 6.059, 5.309], [8.323, 4.045, 4.028], [0.405, 6.173, 1.558], [8.574, 10.685, 0.981], [0.647, 3.79, 7.976], [7.96, 8.09, 0.931], [10.95, 7.336, 9.758], [11.23, 11.163, 9.072], [7.856, 10.008, 5.748], [11.251, 3.889, 10.263], [8.375, 6.94, 9.783], [2.61, 7.622, 1.167], [2.356, 11.141, 9.99], [4.178, 6.371, 10.401], [10.372, 8.886, 1.595], [2.728, 4.943, 1.39], [4.954, 10.469, 4.224], [7.605, 5.808, 6.872], [9.902, 5.403, 5.619], [0.306, 0.794, 4.638], [1.369, 8.903, 9.533], [2.284, 6.457, 3.485], [7.926, 3.579, 1.711], [8.808, 9.502, 10.236], [2.569, 1.915, 8.381], [4.256, 3.161, 1.744], [1.579, 2.186, 10.797], [5.808, 4.828, 11.251], [6.327, 8.611, 10.265], [3.712, 4.542, 3.537], [10.465, 2.878, 5.122]], "Si": [[4.118, 5.089, 6.539], [0.952, 10.364, 10.052], [8.915, 6.517, 6.247], [7.865, 8.223, 10.604], [9.747, 6.639, 8.948], [2.679, 1.401, 9.922], [6.807, 3.893, 10.364], [3.259, 5.883, 9.192], [2.236, 3.461, 8.046], [7.711, 8.864, 4.641], [9.859, 4.276, 4.48], [6.946, 4.39, 7.248], [9.726, 0.36, 8.75], [5.571, 1.145, 11.093], [1.963, 6.313, 1.894], [8.799, 9.231, 1.737], [5.209, 2.117, 2.559], [1.26, 0.202, 3.425], [4.173, 8.091, 1.344]]}}, "run_times": ["melt and quench on the learned potential PET-MAD-S 1.6, 6 runs (97 to 102 atoms): 4,270 to 4,907 s each on 4 vCPUs (AMD EPYC).", "r²SCAN+rVV10 relaxation in VASP, 6 runs (97 to 102 atoms): 249 to 910 s each on 16 vCPUs (AMD EPYC, Intel Xeon).", "r²SCAN response to a field in VASP, 4 runs (97 to 102 atoms): 766 to 1,856 s each on 16 vCPUs (AMD EPYC, Intel Xeon).", "r²SCAN response to a field in VASP (again, by damped steps, as the Born charges had missed their sum rule), 2 runs (102 atoms): 1,504 to 1,667 s each on 16 vCPUs (AMD EPYC).", "r²SCAN+rVV10 force constants in VASP, 4 runs (97 to 102 atoms): 583 to 870 s each on 16 vCPUs (AMD EPYC).", "r²SCAN+rVV10 elastic constants in VASP, 6 runs (97 to 102 atoms): 715 to 1,002 s each on 16 vCPUs (AMD EPYC, Intel Xeon).", "HSE06 levels in VASP, 4 runs (97 to 102 atoms): 106 to 145 s each on 16 vCPUs (AMD EPYC, Intel Xeon).", "r²SCAN optical spectrum in VASP, 4 runs (97 to 102 atoms): 381 to 402 s each on 16 vCPUs (AMD EPYC, Intel Xeon)."]}